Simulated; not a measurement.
{"formula": "Sr2ZnBiAs", "space_group": "Cmc2_1", "property": "band gap under pressure", "method": {"name": "r²SCAN+rVV10, from cells of slightly less and more volume with the shape and atoms relaxed, at 0 K", "program": "dft", "known_error": "In our tests of r²SCAN on nine mostly stiff crystals without moments, the gap's dE/d ln V was on average 1.0 eV from the measured one and its dE/dP 7 meV per GPa, though a soft crystal's error per GPa can be many times that."}, "notes": ["The remaining notes are on the crystal's structure and ground state.", "The ground state's two gaps alone don't show whether spin–orbit coupling has inverted the bands.", "Without spin–orbit coupling, the gap in r²SCAN+rVV10 of a compound of Pb, Bi or Po can be far wider than the real one, as it is in PbTe and Bi₂Te₃.", "With spin–orbit coupling a gap in r²SCAN+rVV10 is usually too narrow, unless the bands are inverted, so it needn't be nearer the real one than the gap without."], "caution": "Some of these results are doubtful; see the notes after them.", "values": {"gap_slope_with_pressure_meV_per_GPa": -21.2, "gap_slope_with_log_volume_eV": 0.78, "least_direct_gap_slope_with_log_volume_eV": -1.39, "hydrostatic_bulk_modulus_GPa": 36.9}, "structure": {"cell": {"a": 4.458, "b": 18.652, "c": 7.344}, "sites": [["Sr", "4a", 0, 0.0098, 0], ["Sr", "4a", 0, 0.1928, 0.246], ["Zn", "4a", 0, 0.3733, 0.07], ["Bi", "4a", 0, 0.166, 0.7514], ["As", "4a", 0, 0.4284, 0.7709]], "relaxed_in": "r²SCAN+rVV10", "starting_structure": "a calculated one from the Open Quantum Materials Database"}, "ground_state": {"method": "r²SCAN+rVV10", "program": "dft", "energy_above_hull_meV_per_atom": 3, "band_gap_eV": 0.33, "band_gap_with_spin_orbit_eV": 0.12, "magnetic_order": "none"}, "notes_on_the_results": {"notes": ["With 1% less and more volume (steps of 0.01 in ln V), and the shape and atoms relaxed, the pressure changes by +0.38 and −0.36 GPa, which is a bulk modulus of 36.9 GPa. Each 1% of volume changes a by 0.20%, b by 0.34% and c by 0.46%.", "The r²SCAN+rVV10 gap changes by −8 meV when squeezed and by +8 meV when stretched, so dE/d ln V is 0.78 eV and dE/dP is −21.2 meV per GPa.", "The least direct gap changes by +13 meV when squeezed and by −15 meV when stretched, so its dE/d ln V is −1.39 eV and its dE/dP is 37.8 meV per GPa.", "A slope of under 1 eV in the volume is within the method's error, so even its sign is unsure.", "Spin–orbit coupling more than halves the gap in r²SCAN+rVV10, so these values, which leave it out, may be far off.", "The remaining notes are on the crystal's structure and ground state.", "The crystal's relaxation moved far from the starting structure."]}, "run_times": {"this_property": ["r²SCAN+rVV10 relaxation in a fixed cell, 6 runs (10 atoms, 120 k-points): from 12 s (1 step) to 36 s (4 steps) on 16 vCPUs (AMD EPYC), summing to 2.3 min.", "r²SCAN+rVV10 single point with band energies, 3 runs (10 atoms, 120 k-points, bands at 31 k-points): 13 to 15 s each on 16 vCPUs (AMD EPYC), summing to 41 s.", "Together these used 47 vCPU-minutes."]}}